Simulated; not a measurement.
{"formula": "Zn(AsF6)2", "space_group": "P-1", "property": "band gap under pressure", "method": {"name": "r²SCAN+rVV10, from cells of slightly less and more volume with the shape and atoms relaxed, at 0 K", "program": "dft", "known_error": "In our tests of r²SCAN on nine mostly stiff crystals without moments, the gap's dE/d ln V was on average 1.0 eV from the measured one and its dE/dP 7 meV per GPa, though a soft crystal's error per GPa can be many times that."}, "notes": ["Its molecules, chains or layers are only weakly bound to one another, so the modulus, and any slope per GPa, is rough.", "The remaining notes are on the crystal's structure and ground state.", "The gap of a halide in r²SCAN+rVV10 is typically 25 to 35% too narrow, by our tests."], "caution": "Some of these results are doubtful; see the notes after them.", "values": {"gap_slope_with_pressure_meV_per_GPa": 34.7, "gap_slope_with_log_volume_eV": -0.95, "least_direct_gap_slope_with_log_volume_eV": -1.5, "hydrostatic_bulk_modulus_GPa": 27.3}, "structure": {"cell": {"a": 4.804, "b": 5.192, "c": 8.325, "alpha": 74.56, "beta": 89.83, "gamma": 62.46}, "sites": [["Zn", "1a", 0, 0, 0], ["As", "2i", 0.2598, 0.5072, 0.7388], ["F", "2i", 0.0206, 0.2723, 0.4304], ["F", "2i", 0.0051, 0.7221, 0.8674], ["F", "2i", 0.0758, 0.2701, 0.7987], ["F", "2i", 0.437, 0.7295, 0.7132], ["F", "2i", 0.4753, 0.7338, 0.0648], ["F", "2i", 0.4846, 0.736, 0.3586]], "relaxed_in": "r²SCAN+rVV10", "starting_structure": "a guess, made by putting other elements into another crystal's structure, and relaxing or resizing it with learned potentials"}, "ground_state": {"method": "r²SCAN+rVV10", "program": "dft", "energy_above_hull_meV_per_atom": 0, "band_gap_eV": 5.35, "magnetic_order": "none"}, "notes_on_the_results": {"notes": ["With 2% less and more volume (steps of 0.02 in ln V), and the shape and atoms relaxed, the pressure changes by +0.60 and −0.49 GPa, which is a bulk modulus of 27.3 GPa. Each 1% of volume changes a by 0.36%, b by 0.18% and c by 0.49%, and the angles too.", "The r²SCAN+rVV10 gap changes by +20 meV when squeezed and by −18 meV when stretched, so dE/d ln V is −0.95 eV and dE/dP is 34.7 meV per GPa.", "The least direct gap changes by +31 meV when squeezed and by −29 meV when stretched, so its dE/d ln V is −1.50 eV and its dE/dP is 54.7 meV per GPa.", "A slope of under 1 eV in the volume is within the method's error, so even its sign is unsure."]}, "run_times": {"this_property": ["r²SCAN+rVV10 relaxation in a fixed cell, 11 runs (15 atoms, 224 k-points): from 14 s (2 steps) to 81 s (5 steps) on 16 vCPUs (AMD EPYC), summing to 5.2 min.", "r²SCAN+rVV10 single point with band energies, 3 runs (15 atoms, bands at 89 k-points): from 7 s to 10 s (both of those: 60 k-points) on 16 vCPUs (AMD EPYC), summing to 25 s.", "Together these used 89 vCPU-minutes."]}}